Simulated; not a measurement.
{"title": "F• breaking the Sn–Si dimer bond of (*Si)₂(*SiF)SnF, from the Sn side, on Si(100)-(2×1), with one F on each dimer atom", "sort": "a radical's attack on a dimer bond", "process": "chemical etching, by neutral molecules or atoms in a vacuum, with no ions, light or solvent", "equation": "(*Si)₂(*SiF)SnF + F(g) → (*Si)₂SnF₂ + *SiF•", "notation": "A star marks an atom that is bound to the rest of the solid, a dot a dangling bond, and (g) one molecule or atom in the gas.", "surface": "Si(100)-(2×1), with one F on each dimer atom. Sn took the place of the reacting Si atom.", "molecules": ["F, fluorine atom"], "series": [{"series": "A radical breaks one of a surface atom's bonds (the etchant: F; the surface: Si(100)-(2×1), with one F on each dimer atom; the site: 1; the atom's end groups: F; the atom's bonds to the solid: 3; the atom that the radical attacks: the reacting one; the reacting element: Sn; the kind of bond: one to the solid)", "what_changes": "the bond", "here": "to *SiF (a dimer bond)"}, {"series": "A radical breaks one of a surface atom's bonds (the etchant: F; the surface: Si(100)-(2×1), with one F on each dimer atom; the site: 1; the bond: to *SiF (a dimer bond); the atom's end groups: F; the atom's bonds to the solid: 3; the atom that the radical attacks: the reacting one)", "what_changes": "the reacting element", "here": "Sn"}, {"series": "A radical breaks one of a surface atom's bonds (the etchant: F; the surface: Si(100)-(2×1), with one F on each dimer atom; the site: 1; the atom's end groups at first: F; the atom that the radical attacks: the reacting one; the reacting element: Sn; the kind of bond: one to the solid; the earlier steps' gas: F₂)", "what_changes": "the number of earlier steps on that atom, and where an atom has unlike bonds the one that breaks", "here": "0, (*Si)₂(*SiF)SnF, bond to *SiF (a dimer bond)"}, {"series": "A radical breaks one of a surface atom's bonds (the etchant: X; the surface: Si(100)-(2×1), with one X on each dimer atom; the site: 1; the bond: to *SiX (a dimer bond); the atom's end groups: X; the atom's bonds to the solid: 3; the atom that the radical attacks: the reacting one; the reacting element: Sn)", "what_changes": "the halogen X", "here": "F"}], "method": {"slab": "The slab was cut from the bulk crystal, with 7 atomic layers and an H-capped back. The lowest 2 layers and their H are held. For this record DFT relaxed all but the 32 held atoms of the slab's 80 (SnSi₅₅H₁₆F₈), in a periodic cell of 10.87 by 10.87 Å at 90° (1.18 nm²) that is 25 Å high.", "dft": "Plane-wave PAW DFT, with a cutoff of 570 eV (around which the plane waves fade out), a 2×2 mesh of k-points shifted from Γ by 0.5 and 0.5 of a step, Gaussian smearing of 0.01 eV and a dipole correction. Each gas is one molecule in a box, at the same cutoff. Structures were converged on r²SCAN+rVV10's own forces, to 0.03 eV/Å unless a doubt says otherwise, by our optimiser, in which a learned potential only chooses the next point. Each energy is then a single point with a search for lower electronic states, magnetic ones included. The values in HSE06-D3(BJ), rev-vdW-DF2 and RPBE are such single points on r²SCAN+rVV10's structures, and not those methods' own minima or saddles. RPBE has no dispersion term, so can put a state that dispersion binds, as it does a large adsorbed molecule, far too high.", "search": "Paths were searched with the potential PET-MAD (PET-MAD-S 1.6, learned from r²SCAN without spin), with D3(BJ) added. From 1 choice of reacting atoms it relaxed 97 poses with the bonds half made, tried to climb from 5 of them to saddles, and drove the bonds from 26 other starts, and found 3 paths, repeats included. One of the lowest paths was then tried in DFT. A path, or another reaction altogether, may exist. Beside those counts, a second search from 23 new starts, with another learned potential, offered DFT no further path. Paths that begin after some other reaction were refused. That was so for 25 of the first search's tries, so another reaction may come first. Products with no other broken bond were also sought from every side of the bond. In a further try DFT led the etchant to the bond along 5 open lines, which PET-MAD had helped to choose. On a line, one of the etchant's atoms was held near points 0.2 Å apart while the rest relaxed roughly, and was then let go. Saddles were sought freely from the humps of any line that ended as asked. Of 5 starts, 3 gave the step's new bonds with no other change, and 2 took the etchant to another atom or bond. That gave no whole path that could be used.", "warnings": "The optimiser's points go through the program's interface for dynamics, which can warn of a trajectory's energy whenever the search jumps to an unrelated structure. A real change of electronic state at a given structure shows against its single point, and is then listed as a doubt."}, "known_errors": ["For five abstractions of H from silanes and germane by H or Br atoms in the gas, whose measured activation energies are 0.03 to 0.22 eV, r²SCAN+rVV10 and HSE06-D3(BJ) gave no barrier, and CCSD(T) on r²SCAN+rVV10's paths was 67% too low, so all missed our mark. The highest step of one atom's removal didn't predict the measured activation energies of eight whole etches of Si and SiO₂, and missed our mark. Three of those, all by halogens or their atoms, had a stage for which no path to a stable product was found, and the other five were off by 0.8 eV on average (about 80%).", "In a random 44 steps with a whole barrier, a harder search from another seed moved that by a mean 0.04 eV (3%), and lowered no highest saddle by over 0.05 eV, but in two it found only a barrier 0.3 or 0.5 eV (5 or 48%) higher. Of eight with a partial or stray path, it lowered one by 1.05 eV (75% of those barriers' mean). Of 11 with no barrier, it gave a saddle in one. ", "Energies are electronic ones, extrapolated to no smearing, with no zero-point, thermal or entropy terms and no spin–orbit coupling. They hold for this slab and coverage, and the slab's size wasn't varied for this case.", "So the lack of a path doesn't show that this step is hard."], "doubts": ["Semilocal DFT spreads an unpaired electron too widely, which usually lowers a radical's barriers, and can remove them.", "Some of these results are doubtful; see the notes after them."], "reacting_bonds": {"mechanism_searched": "The radical binds to the reacting Sn atom, and the bond parts. An attack on the bond's other atom is another step.", "where_the_product's_search_began": "directly", "bonds_to_form": ["Sn49–F81"], "bonds_to_break": ["Sn49–Si52"]}, "outcome": "No path for this step was found, so the barrier is unknown. The search ended thus: “The etchant had already reacted where the path began.” The product is the lowest that a separate search with the potential found, relaxed by DFT.", "values": [{"quantity": "barrier", "definition": "No path was found.", "eV": null}, {"quantity": "reaction energy, with further reactions", "definition": "The energy of the surface after the step less that of the reactants apart. It's negative where the step releases energy. It isn't that of the equation as written, since other bonds have changed too (in the surface after the step, Sn49–F81 parted).", "eV": null, "withheld_because": ["The surface after the step isn't the equation's product, since Sn49–F81 parted again as it relaxed."]}], "states": {"about": "All of these are r²SCAN+rVV10's, unless a key names another method. An atom's number is its place in the cell, and a bonded neighbour is any atom within about 1.3 times the sum of the covalent radii, which at a saddle can be a mere contact. Bader's charges are left out where their basins were doubtful, and on a slab with covalent bonds between like atoms, where their signs can mislead. Löwdin's are on another scale, and are too positive by the electrons that their orbitals miss, as their mean shows. Atoms' moments are Hirshfeld's. A slab's gap and edges are those of the whole thin slab at its k-points, surface states and underside included, so they aren't the material's own. Those points omit Γ, so they can overstate even the slab's gap, and serve only to compare states. The dipole is the whole cell's, and is positive where its positive end is on top.", "in_order": [{"state": "the surface before the step", "is": "a minimum", "lengths_Å": {"Sn49–Si52": 2.64}, "bonded_neighbours_Å": {"Sn49": "F73 1.93, Si48 2.57, Si41 2.57, Si52 2.64", "Si52": "F76 1.60, Si44 2.35, Si43 2.35, Sn49 2.64"}, "loewdin_charges_e": {"Sn49": 0.76, "Si52": 0.67, "mean of all atoms": 0.04}, "gap_eV": {"r²SCAN+rVV10": 1.39, "HSE06-D3(BJ)": 1.83}, "band_edges_from_the_vacuum_eV": {"r²SCAN+rVV10": {"highest_filled": -6.83, "lowest_empty": -5.44}, "HSE06-D3(BJ)": {"highest_filled": -7.19, "lowest_empty": -5.36}}, "dipole_e_Å": -1.13}, {"state": "the arriving gas", "is": "an atom of F", "bonded_neighbours_Å": {"F81": "none"}, "loewdin_charges_e": {"F81": 0.0, "mean of all atoms": 0.0}, "moments_muB": {"molecule": 1.0, "F81": 1.0}}, {"state": "the surface after the step", "is": "a minimum", "lengths_Å": {"Sn49–F81": 3.17, "Sn49–Si52": 4.39}, "bonded_neighbours_Å": {"Sn49": "F73 1.93, Si41 2.61, Si48 2.61", "Si52": "F76 1.59, F81 1.59, Si43 2.34, Si44 2.34", "F81": "Si52 1.59"}, "loewdin_charges_e": {"Sn49": 0.79, "Si52": 1.26, "F81": -0.46, "mean of all atoms": 0.04}, "moments_muB": {"cell": -1.0, "Sn49": -0.46}, "gap_eV": {"r²SCAN+rVV10": 0.84, "HSE06-D3(BJ)": 1.19}, "band_edges_from_the_vacuum_eV": {"r²SCAN+rVV10": {"highest_filled": -6.73, "lowest_empty": -5.89}, "HSE06-D3(BJ)": {"highest_filled": -7.0, "lowest_empty": -5.82}}, "dipole_e_Å": -1.12, "other_bonds_since_the_reactants": "Si52–F81 formed"}]}, "structures": {"about": "Positions in Å of the reacting groups and the atoms that hold them, with the vacuum along +z. The minima and saddles are r²SCAN+rVV10's. The slab is periodic in its plane, so two bonded atoms may be printed a cell apart.", "the surface before the step": "Si41 4.19 6.84 13.72; Si43 4.03 1.40 13.74; Si44 6.76 4.13 13.74; Si48 1.31 3.97 13.72; Sn49 3.23 4.92 15.14; Si52 5.10 3.06 15.01; F73 2.69 5.47 16.90; F76 5.64 2.52 16.41", "the surface after the step": "Si41 4.18 6.84 13.75; Si43 4.02 1.36 13.71; Si44 6.79 4.14 13.71; Si48 1.32 3.97 13.75; Sn49 2.32 5.83 15.29; Si52 5.42 2.74 14.98; F73 2.81 5.34 17.09; F76 6.34 1.82 15.89; F81 4.52 3.64 15.94"}, "notes_on_the_results": {"doubts": ["By the surface after the step, Sn49–F81 parted too. The equation doesn't show that, and the energies include it.", "One of the potential's lowest adsorbed complexes reacted as DFT relaxed it, by this step or another, so there may be a way with no barrier."]}, "run_times": ["r²SCAN+rVV10 relaxation, with the learned potential PET-MAD choosing the steps, 6 runs (80 to 81 atoms): 42 to 1,703 s each on 16 vCPUs (AMD EPYC, Intel Xeon).", "r²SCAN+rVV10 single point, with a search for lower electronic states, 8 runs (80 to 81 atoms): 81 to 463 s each on 16 vCPUs (AMD EPYC, AMD EPYC 9755, Intel Xeon, Intel Xeon 6975P-C).", "search for the step's paths with the learned potential PET-MAD and D3(BJ), 2 runs (81 atoms): 1,035 to 2,332 s each on 16 vCPUs (AMD EPYC).", "starts for a second search with the learned potential PET-MAD and D3(BJ), 2 runs (81 atoms): 86 to 181 s each on 8 vCPUs (AMD EPYC, Intel Xeon).", "searches for saddles and their ends with a learned potential, and not DFT, 2 runs (81 atoms): 9 to 16 s each on one shared H100.", "r²SCAN+rVV10 relaxation of a molecule in the DFT code, with the learned potential PET-MAD choosing the steps (1 atoms): 19 s on 8 vCPUs (AMD EPYC).", "r²SCAN+rVV10 single point of a molecule in the DFT code, with a search for lower electronic states (1 atoms): 22 s on 8 vCPUs (AMD EPYC).", "r²SCAN+rVV10 search for saddles and their ends in the DFT code, with the learned potential PET-MAD choosing the steps, 3 runs (81 atoms): 2,415 to 5,194 s each on 16 vCPUs (AMD EPYC, Intel Xeon).", "search for the lowest product with the learned potential PET-MAD and D3(BJ) (81 atoms): 170 s on 16 vCPUs (Intel Xeon).", "rev-vdW-DF2 single point of a molecule in the DFT code, with a search for lower electronic states (1 atoms): 17 s on 8 vCPUs (AMD EPYC).", "RPBE single point of a molecule in the DFT code, with a search for lower electronic states (1 atoms): 8 s on 8 vCPUs (AMD EPYC).", "HSE06-D3(BJ) single point of a molecule in the DFT code, with a search for lower electronic states (1 atoms): 10 s on 8 vCPUs (AMD EPYC).", "rev-vdW-DF2 single point, with a search for lower electronic states, 3 runs (80 to 81 atoms): 62 to 508 s each on 16 vCPUs (AMD EPYC, Intel Xeon).", "RPBE single point, with a search for lower electronic states, 3 runs (80 to 81 atoms): 27 to 136 s each on 16 vCPUs (AMD EPYC, Intel Xeon).", "HSE06-D3(BJ) single point, with a search for lower electronic states, 3 runs (80 to 81 atoms): 15 to 17 s each on one H100.", "r²SCAN+rVV10 force constants by finite differences in the DFT code, 4 runs (80 to 81 atoms): 367 to 1,548 s each on 16 vCPUs (AMD EPYC, Intel Xeon, Intel Xeon 6975P-C).", "r²SCAN+rVV10 force constants by finite differences in the DFT code (1 atoms): 24 s on 8 vCPUs (AMD EPYC).", "search for open lines to the bond with the learned potential PET-MAD and D3(BJ) (81 atoms): 1,127 s on 16 vCPUs (AMD EPYC).", "r²SCAN+rVV10 search for a direct attack in the DFT code, with the learned potential PET-MAD choosing the steps, 5 runs (81 atoms): 988 to 3,291 s each on 16 vCPUs (AMD EPYC, Intel Xeon).", "search for an intact product with the learned potential PET-MAD and D3(BJ) (81 atoms): 416 s on 16 vCPUs (AMD EPYC)."]}